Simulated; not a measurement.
{"material": "P4/nmm CuMnAs(110) on Pnma Ni₃B(001)", "family": "joints between two conductors", "design": {"substrate": "Ni3B", "film": "CuMnAs", "fit": 1}, "method": "One abrupt interface between two stoichiometric slabs in vacuum, at 0 K, with the film strained to the substrate. Indices are on the axes of each space group's standard setting. Each crystal was relaxed beforehand in r²SCAN+rVV10 in VASP. The learned potential PET-MAD ranked its faces and endings, and with D3 chose the arrangement, and but for magnetic metals and some other magnets set the film's thinning and inner displacements and each slab's far face, which DFT holds as they are. r²SCAN+rVV10 in our DFT code (PAW, 480 eV, dipole correction) relaxed up to 6 Å on each side of the interface, and the same atoms of each slab alone, for up to three pairs of endings. The values are those of the pair with the highest work of separation less the cost of its two cuts, which is the potential's less what the bare slabs gain in DFT.", "check_against_measurements": {"summary": "The works were compared with published values for 30 pairs. The 6 pairs of solid elements, whose values rest on estimated surface energies, were 0.27 J/m² off (root mean square), but the 24 of a metal on a carbide, nitride or boride, mostly measured as liquid drops and then raised by 28% (the median by which the solid metals' calculated surface energies exceed their liquids' measured surface tensions), were 1.3 J/m² too high on average, and their differences hardly beat predicting none (1.15 against 1.26 J/m²). The work functions of 41 faces, nearly all of elements, were 0.31 eV off, and 0.11 eV too low on average. Works between other compounds, and the distance, are unchecked. About a fifth of the library was added after this comparison: most of its magnets, ordered alloys and semimetals, every crystal of over 24 atoms, and those with Pr, Nd or a noble gas.", "properties": {"work of separation": {"bar": "missed, with an error in a change of 1.18 J/m², against a bar of 0.45 and 1.44 for predicting no change", "least_change_taken_as_resolved": "1.45 J/m²"}, "contact potential": {"bar": "missed, with an error in a change of 0.41 eV, against a bar of 0.30 and 0.82 for predicting no change", "least_change_taken_as_resolved": "0.45 eV"}}}, "warnings": ["r²SCAN often makes a magnetic metal's moments too large, as it may CuMnAs's.", "Nothing tests how far the two crystals would react in time, or whether this interface could be grown. Other faces, endings or oxygen contents can give very different values."], "caution": "Some of these results are doubtful; see the notes after them.", "substrate": {"formula": "Ni3B", "space_group": "Pnma", "lattice_lengths_A": [5.139, 6.54, 4.328], "face": "(001)", "cells_in_the_ending": 1, "outer_planes_before_relaxing": "NiB, Ni₂ at 0.4 Å, Ni₃ at 1.3 Å, B at 1.6 Å", "on_the_relaxed_bare_face": "each element's outermost atom lies at a depth of 0.0 Å for B and 0.1 Å for Ni", "bare_work_function_eV": 5.14}, "film": {"formula": "CuMnAs", "space_group": "P4/nmm", "lattice_lengths_A": [3.777, 3.777, 6.269], "face": "(110)", "cells_in_the_ending": 1, "outer_planes_before_relaxing": "Cu₂, Mn₂As₂ at 1.3 Å, Cu₂ at 2.7 Å", "on_the_relaxed_bare_face": "each element's outermost atom lies at a depth of 0.0 Å for Cu, 0.9 Å for As and 1.0 Å for Mn", "space_group_note": "The group is that without the spins. The cell was relaxed in a magnetic order of lower symmetry.", "note": "The lattice lengths are the unstrained crystal's, and the bare levels the strained film's.", "bare_work_function_eV": 4.15}, "fit": "1 cell of CuMnAs(110) on 1 of Ni₃B(001), with [1-10] along [100], in 33.6 Å² and 78 atoms; the film is strained by +4.3% and −3.8% in the plane and −0.3% along its normal", "values": {"work_of_separation_J_per_m2": 2.88, "shortest_distance_across_A": 2.22, "contact_potential_eV": -0.99}, "standard_errors": {}, "definitions": {"work_of_separation_J_per_m2": "The energy to part the interface into two relaxed slabs, with the film still strained.", "shortest_distance_across_A": "The shortest distance between an atom of the substrate and one of the film.", "contact_potential_eV": "The film's work function less the substrate's, on the bare faces that join."}, "search": ["the learned potential PET-MAD, with D3's dispersion, relaxed 48 placings of 6 pairs of endings, and has a work of separation of 3.80 J/m² for this one", "Ni₃B ends, before relaxing and in one cell of its face, in NiB, Ni₂ at 0.4 Å, Ni₃ at 1.3 Å, B at 1.6 Å", "CuMnAs ends, before relaxing and in one cell of its face, in Cu₂, Mn₂As₂ at 1.3 Å, Cu₂ at 2.7 Å", "the potential has no spin, and was given Ti in place of Mn", "in the search, magnetic CuMnAs kept its bulk's structure throughout"], "other_endings": ["in the same DFT with Ni₃B ending in B, NiB at 0.7 Å, Ni₂ at 0.9 Å, Ni₃ at 1.8 Å, which ranks 0.29 J/m² behind: contact potential −1.20 eV and work of separation 2.82 J/m², with a bare work function of 5.35 eV for Ni₃B and Cu–B nearest across (its joined cell's furthest atom, of B, moved 1.21 Å; less sure, for a rearranged joined cell)", "in the same DFT with CuMnAs ending in Mn₂As₂, Cu₂ at 1.3 Å, Mn₂As₂ at 2.7 Å, which ranks 0.50 J/m² behind: contact potential −0.65 eV and work of separation 2.50 J/m², with a bare work function of 4.49 eV for CuMnAs and As–B nearest across (its joined cell's furthest atom, of B, moved 0.38 Å)"], "bonding": "shortest distance across 2.22 Å (Cu–B, the film's atom first); contacts within 1.17 times their covalent radii and 0.7 Å of both atoms' shortest: Cu–B 6.0 per nm² at 2.22–2.27 Å, As–Ni 8.9 per nm² at 2.30–2.82 Å, Mn–Ni 14.9 per nm² at 2.35–2.82 Å, Cu–Ni 20.8 per nm² at 2.41–2.67 Å", "magnetism": ["bulk CuMnAs is antiferromagnetic, with 4.0 µB on Mn, which came lowest from 8 collinear starts in VASP's r²SCAN before it was relaxed, by 18 meV for each magnetic atom; longer and non-collinear orders weren't tried, and the real crystal's may differ", "in our DFT code's spheres, which differ from VASP's, its magnetic atoms nearest the interface have 3.7 to 3.8 µB on Mn, against 4.0 µB on Mn at the bare face; inside the slab they have 4.0 µB on Mn", "CuMnAs's cells are counted as magnetic ones, and its slab's moments needn't cancel", "with spins started as in the bulk, the joined cell has 0.2 µB, and its parts 0.0"], "moments_of_the_structures_atoms_bohr_magnetons": [0.0, -0.03, -0.01, -0.01, 0.0, -0.0, -0.01, 0.0, 0.0, -0.0, -0.01, -0.0, -0.0, -0.01, 0.0, 0.0, 0.0, 0.02, -0.01, -0.01, -0.0, 0.01, -0.01, 0.0, 0.0, 0.0, 0.01, -0.0, -0.0, 0.01, -0.01, -0.0, -0.0, -0.01, 0.01, 0.01, -0.0, 0.06, 0.0, 0.0, -0.01, 0.06, -0.06, 0.11, 0.05, 0.33, -0.15, 0.01, 4.16, -4.16, 0.05, -0.05, -0.0, 0.0, 3.95, -3.95, 0.02, -0.02, -0.0, -0.0, 3.97, -3.97, 0.01, -0.02, -0.0, -0.0, 3.91, -3.91, 0.02, -0.01, 0.0, -0.01, 3.79, -3.71, 0.03, -0.04, -0.02, 0.01], "structure": {"cell_A": [[5.139, 0.0, 0.0], [0.0, 6.54, 0.0], [0.0, 0.0, 38.4]], "symbols": "B Ni Ni Ni Ni Ni Ni B B Ni Ni Ni Ni Ni Ni B B Ni Ni Ni Ni Ni Ni B B Ni Ni Ni Ni Ni Ni B B Ni Ni Ni Ni Ni Ni B B Ni Ni Ni Ni Ni Ni B Mn Mn As As Cu Cu Mn Mn As As Cu Cu Mn Mn As As Cu Cu Mn Mn As As Cu Cu Mn Mn As As Cu Cu", "substrate_atoms": 48, "positions_from_the_learned_potential_A": [[2.1, 1.64, 6.82], [4.8, 4.91, 6.96], [3.52, 0.39, 6.97], [3.52, 2.88, 6.97], [0.92, 0.38, 7.6], [0.92, 2.9, 7.6], [2.49, 4.9, 7.87], [4.57, 1.64, 8.14], [0.65, 4.9, 8.59], [2.71, 1.64, 8.95], [4.26, 6.14, 9.09], [4.26, 3.66, 9.09], [1.63, 6.14, 9.86], [1.63, 3.67, 9.86], [0.13, 1.63, 10.01], [3.17, 4.9, 10.28], [1.96, 1.64, 10.8], [4.99, 4.91, 11.13], [3.48, 0.4, 11.22], [3.48, 2.87, 11.22], [0.93, 0.4, 12.04], [0.93, 2.87, 12.04], [2.43, 4.9, 12.15], [4.53, 1.63, 12.45], [0.6, 4.9, 12.98], [2.71, 1.63, 13.28], [4.21, 6.14, 13.38], [4.21, 3.67, 13.38], [1.61, 6.15, 14.24], [1.64, 3.68, 14.21], [0.16, 1.62, 14.26], [3.16, 4.92, 14.61], [1.95, 1.64, 15.17], [4.96, 4.91, 15.46], [3.53, 0.38, 15.51], [3.54, 2.88, 15.52], [0.7, 0.39, 16.42], [0.74, 2.86, 16.29], [2.35, 4.91, 16.48], [4.51, 1.76, 17.26], [0.54, 5.06, 17.39], [2.52, 1.64, 17.25], [4.01, 6.36, 17.9], [4.16, 3.83, 17.71], [0.73, 1.19, 18.84], [1.55, 3.52, 18.4], [3.47, 2.14, 19.21], [2.0, 6.31, 17.87], [1.57, 2.93, 31.58], [4.14, 0.83, 31.58], [1.57, 0.34, 31.58], [4.14, 3.42, 31.58], [0.29, 5.15, 30.25], [2.86, 5.15, 30.25], [4.14, 2.93, 28.92], [1.57, 0.83, 28.92], [4.14, 0.34, 28.92], [1.57, 3.42, 28.92], [2.86, 5.15, 27.59], [0.29, 5.15, 27.59], [1.57, 2.93, 26.26], [4.14, 0.83, 26.26], [1.57, 0.34, 26.26], [4.14, 3.42, 26.26], [0.29, 5.15, 24.93], [2.86, 5.15, 24.93], [4.14, 2.93, 23.59], [1.57, 0.83, 23.59], [4.14, 0.34, 23.59], [1.57, 3.42, 23.59], [2.86, 5.15, 22.26], [0.29, 5.15, 22.26], [1.57, 2.93, 20.93], [4.14, 0.83, 20.93], [1.57, 0.34, 20.93], [4.14, 3.42, 20.93], [0.29, 5.15, 19.6], [2.86, 5.15, 19.6]], "relaxed_positions_A": [[2.1, 1.64, 6.82], [4.8, 4.91, 6.96], [3.52, 0.39, 6.97], [3.52, 2.88, 6.97], [0.92, 0.38, 7.6], [0.92, 2.9, 7.6], [2.49, 4.9, 7.87], [4.57, 1.64, 8.14], [0.65, 4.9, 8.59], [2.71, 1.64, 8.95], [4.26, 6.14, 9.09], [4.26, 3.66, 9.09], [1.63, 6.14, 9.86], [1.63, 3.67, 9.86], [0.13, 1.63, 10.01], [3.17, 4.9, 10.28], [1.96, 1.64, 10.8], [4.99, 4.91, 11.13], [3.48, 0.4, 11.22], [3.48, 2.87, 11.22], [0.93, 0.4, 12.04], [0.93, 2.87, 12.04], [2.43, 4.9, 12.15], [4.53, 1.63, 12.45], [0.6, 4.9, 12.98], [2.71, 1.63, 13.28], [4.21, 6.14, 13.38], [4.21, 3.67, 13.38], [1.6, 6.14, 14.24], [1.64, 3.68, 14.22], [0.14, 1.63, 14.27], [3.16, 4.92, 14.61], [1.94, 1.65, 15.18], [4.95, 4.9, 15.47], [3.51, 0.4, 15.5], [3.52, 2.89, 15.55], [0.7, 0.39, 16.41], [0.74, 2.86, 16.31], [2.35, 4.92, 16.48], [4.47, 1.75, 17.25], [0.51, 5.04, 17.38], [2.49, 1.62, 17.27], [3.98, 6.35, 17.86], [4.15, 3.77, 17.81], [0.7, 1.22, 18.82], [1.59, 3.57, 18.38], [3.4, 2.02, 19.29], [1.93, 6.29, 17.92], [1.59, 2.9, 31.55], [4.16, 0.8, 31.55], [1.59, 0.3, 31.55], [4.16, 3.39, 31.55], [0.3, 5.12, 30.22], [2.87, 5.12, 30.22], [4.16, 2.9, 28.89], [1.59, 0.8, 28.89], [4.16, 0.3, 28.89], [1.59, 3.39, 28.89], [2.87, 5.12, 27.56], [0.3, 5.12, 27.56], [1.59, 2.9, 26.23], [4.16, 0.8, 26.23], [1.59, 0.3, 26.23], [4.16, 3.39, 26.23], [0.3, 5.12, 24.9], [2.87, 5.12, 24.9], [4.16, 2.87, 23.55], [1.59, 0.85, 23.54], [4.16, 0.32, 23.61], [1.59, 3.4, 23.57], [2.91, 5.1, 22.25], [0.37, 5.17, 22.25], [1.57, 3.01, 20.82], [4.31, 0.7, 21.02], [1.72, 0.44, 20.92], [4.21, 3.41, 20.93], [0.31, 5.27, 19.58], [2.89, 5.17, 19.66]], "largest_force_eV_per_A": 0.075}, "notes_on_the_results": {"warnings": ["The joined cell has rearranged, moving an atom of B in Ni₃B by 2.1 Å, and another search could end elsewhere.", "The crystals have begun to react or mix, and the values include that. These atoms have lost at least half of their shortest bonds to their own crystal, and are bonded to the other: 1 Ni of Ni₃B (from B to Cu)."]}, "run_times": ["structure search with the learned potential PET-MAD and D3 (78 atoms): 296 s on 16 vCPUs (AMD EPYC).", "r²SCAN+rVV10 relaxation of a slab in our DFT code, 7 runs (30 to 78 atoms): 46 to 1,392 s each on 16 vCPUs (AMD EPYC).", "r²SCAN+rVV10 single point of a slab in our DFT code, 7 runs (30 to 78 atoms): 44 to 725 s each on 16 vCPUs (AMD EPYC, Intel Xeon)."]}